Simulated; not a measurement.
{"formula": "ScPtGaSi", "space_group": "Amm2", "property": "relaxed structure and formation energy", "method": {"name": "r²SCAN", "program": "dft", "known_error": "On alloys and other crystals with few anions or none in our tests, it missed measured formation enthalpies by 0.05 eV per atom and volumes by 1.5% on average. Its competing phases and elements may have used any of our builds. Put on one zero, their energies agreed within 0.13 meV per atom in nine of ten, but about one magnetic run in fifty ended in another state."}, "notes": ["A learned potential took the relaxation's first steps, and DFT finished it. No distortion of lower symmetry was looked for, except any that an order of spins or orbitals brings, so the crystal may be unstable against one.", "The values with spin–orbit coupling rest on a further run, with no atom moved. All the others leave it out.", "The hull is built from a list of measured and predicted phases of these elements, in the same method. Most of those were relaxed by a learned potential and then loosely by DFT, which in a few left the potential's cell as it was.", "In our tests the cohesive energies of 22 transition metals missed by 0.4 eV per atom on average, and a compound carries its elements' errors in proportion.", "The states at the Fermi level are averaged over about 0.1 eV.", "A label such as Sc1 counts that element's sites, in the structure's order.", "The formation energy is relative to hcp Sc (ferromagnetic in r²SCAN, unlike the real metal; the moments lower that metal by about 40 meV per Sc atom), fcc Pt, α-Ga and diamond Si.", "Our list of phases has no other structure of this formula, so none was compared."], "values": {"formation_energy_eV_per_atom": -0.91, "energy_above_hull_meV_per_atom": 62, "cohesive_energy_eV_per_atom": 5.21, "band_gap_eV": 0.0, "states_at_fermi_level_per_eV_per_atom": 0.27, "unenhanced_sommerfeld_coefficient_mJ_per_K2_per_mol_of_atoms": 0.64, "density_g_per_cm3": 8.68, "volume_Å3_per_atom": 16.15, "magnetic_order": "none", "formation_energy_with_spin_orbit_eV_per_atom": -0.904, "band_gap_with_spin_orbit_eV": 0.0, "states_at_fermi_level_with_spin_orbit_per_eV_per_atom": 0.27, "dimensions_of_bonding": 3, "is_polar": true, "nearest_neighbours_Å": {"Pt–Si": 2.45, "Ga–Si": 2.5, "Sc–Pt": 2.74}, "neighbours": {"Sc1": "3 Pt (1 at 2.74 and 2 at 2.98 Å), 4 Ga at 2.84 Å, 6 Si (2 at 3.10 and 4 at 3.18 Å) and 2 Sc at 3.54 Å [2 more Pt at 3.43 Å]", "Sc2": "3 Pt (1 at 2.85 and 2 at 2.90 Å), 4 Si at 2.88 Å, 6 Ga (4 at 3.13 and 2 at 3.20 Å) and 2 Sc at 3.54 Å [2 more Pt at 3.40 Å]", "Pt1": "4 Si at 2.54 Å, 2 Ga at 2.57 Å and 3 Sc (1 at 2.74 and 2 at 2.98 Å)", "Pt2": "2 Si at 2.45 Å, 4 Ga at 2.62 Å and 3 Sc (1 at 2.85 and 2 at 2.90 Å)", "Ga": "1 Si at 2.50 Å, 3 Pt (1 at 2.57 and 2 at 2.62 Å), 1 Ga at 2.58 Å and 5 Sc (2 at 2.84, 2 at 3.13 and 1 at 3.20 Å)", "Si": "3 Pt (1 at 2.45 and 2 at 2.54 Å), 1 Ga at 2.50 Å, 1 Si at 2.53 Å and 5 Sc (2 at 2.88, 1 at 3.10 and 2 at 3.18 Å)"}, "shortest_distances_of_other_pairs_Å": {"Pt–Pt": 3.89}, "lowest_mixture_of_other_formulas": [{"formula": "Sc5Pt4Si6", "space_group": "Immm", "share_of_atoms": 0.536, "formation_energy_eV_per_atom": -1.156, "structure_is_by_analogy": true}, {"formula": "ScPt2Ga7", "space_group": "I4/mmm", "share_of_atoms": 0.357, "formation_energy_eV_per_atom": -0.607, "structure_is_by_analogy": true}, {"formula": "ScPtSi", "space_group": "Pnma", "share_of_atoms": 0.107, "formation_energy_eV_per_atom": -1.272, "structure_is_from": "the Materials Project"}], "energy_above_that_mixture_meV_per_atom": 62}, "structure": {"cell": {"a": 6.362, "b": 4.18, "c": 9.717}, "sites": [["Sc", "2a", 0, 0, 0], ["Sc", "2b", 0.5, 0, 0.1596], ["Pt", "2a", 0, 0, 0.2819], ["Pt", "2b", 0.5, 0, 0.8668], ["Ga", "4c", 0.2973, 0, 0.4605], ["Si", "4c", 0.1987, 0, 0.7092]], "relaxed_in": "r²SCAN", "before_relaxation": {"source": "a calculated one from the Open Quantum Materials Database", "space_group": "Amm2", "cell": {"a": 6.396, "b": 4.198, "c": 9.789}, "sites": [["Sc", "2a", 0, 0, 0], ["Sc", "2b", 0.5, 0, 0.1578], ["Pt", "2a", 0, 0, 0.2809], ["Pt", "2b", 0.5, 0, 0.8665], ["Ga", "4c", 0.296, 0, 0.4601], ["Si", "4c", 0.1992, 0, 0.7086]]}}, "notes_on_the_results": {"notes": ["No lower state came from starting with parallel spins.", "Its electrons could fill whole bands, but these overlap the next by at least 1.43 eV."]}, "run_times": {"relaxation_and_ground_state": ["The learned potential PET-MAD, first guess at the structure, which DFT may not use (8 atoms): 14 s on 4 vCPUs (AMD EPYC).", "r²SCAN single point, 5 runs (8 atoms): from 17 s (72 k-points, spin-polarised) to 46 s (750 k-points) on 4 vCPUs (Intel Xeon), summing to 2.4 min.", "r²SCAN relaxation, 2 runs (8 atoms): 12 s (288 k-points, 5 steps) and 12 s (750 k-points, 3 steps) on 16 vCPUs (Intel Xeon).", "r²SCAN single point with band energies (8 atoms, 320 k-points, bands at 330 k-points): 23 s on 16 vCPUs (Intel Xeon).", "r²SCAN single point with density of states (8 atoms, 162 k-points, 1,296-point k-mesh for the density of states): 33 s on 4 vCPUs (Intel Xeon).", "r²SCAN+SOC single point with density of states (8 atoms, 162 k-points, 1,296-point k-mesh for the density of states): 45 s on 16 vCPUs (Intel Xeon).", "Together these used 37 vCPU-minutes."]}}